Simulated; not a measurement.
{"formula": "K2TlGaO4", "space_group": "I-4", "property": "Bader charges", "method": {"name": "r²SCAN, with Bader's analysis of the density", "program": "our DFT code", "known_error": "In our tests on over 100 crystals, our DFT code's and VASP's mean charges of an element differed by 0.01 e in the median, and by about 0.3 e at most, in perchlorates, where our DFT code's match a calculation with all the electrons."}, "notes": ["A Bader charge is not an oxidation state: in a salt it's usually smaller, and in an alloy it also counts how the atoms share the space.", "Our own script averages the atoms' charges, and gives any maximum of the density on a bond between two like atoms of a non-metal or metalloid to those atoms.", "The values leave out spin–orbit coupling.", "The remaining notes are on the crystal's structure and ground state.", "The gap in r²SCAN is typically 20 to 30% too narrow, by our tests."], "values": {"mean_charges_e": {"K": 0.84, "Tl": 1.44, "Ga": 1.87, "O": -1.25}, "mean_basin_volumes_Å3": {"K": 19.2, "Tl": 19.8, "Ga": 9.4, "O": 16.8}}, "structure": {"cell": {"a": 5.946, "c": 7.631}, "sites": [["K", "2a", 0, 0, 0], ["K", "2c", 0, 0.5, 0.25], ["Tl", "2b", 0, 0, 0.5], ["Ga", "2d", 0, 0.5, 0.75], ["O", "8g", 0.1582, 0.2783, 0.6313]], "relaxed_in": "r²SCAN", "starting_structure": "a calculated one from the Alexandria database"}, "ground_state": {"method": "r²SCAN", "program": "our DFT code", "energy_above_hull_meV_per_atom": 50, "magnetic_order": "none"}, "run_times": {"this_property": ["Our DFT code, r²SCAN single point with Bader charges (8 atoms, 7×7×7 k-mesh): 28 s on 4 vCPUs (Intel Xeon)."]}}